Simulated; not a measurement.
{"formula": "VMnRuGa", "space_group": "F-43m", "property": "orbital make-up of the electronic states", "method": {"name": "r²SCAN, with Löwdin's projections of the states", "program": "our DFT code", "known_error": "In our tests on 61 crystals, our DFT code and VASP agreed within 0.05 eV on a centre and 1 point on a share nine times in ten, but another choice of orbitals often changes a share by 10 to 60% of itself, and typically moves a centre by 0.1 eV, or by 0.3 for an early metal's d and 0.7 for a metal's p."}, "notes": ["Our DFT code projects the states on free atoms' orbitals, made orthogonal by Löwdin's method, and our own script averages over energy, so counts and shares are approximate.", "A shell's centre is the mean energy of the middle 80% of its filled states, over all its element's atoms, and its marks are the means around their 10% and 90% points. Its count includes its share of the bonds, so a formally empty shell has one too.", "Energies are from the Fermi level, and states are counted down to −12 eV, or −17 for V 3d, Ga 4s and Ga 4p. A shell may have gaps between its marks, so its centre is a mean and needn't be a level. Weight in a distant band can pull a mark far out, and the centre too.", "Densities of states are of both spins, and are converged to about 5%, except beside narrow peaks and in dips. Those at the Fermi level are averaged over about 0.1 eV, so beside a steep edge they take in its tail.", "The rest of the states lies in shells that aren't named, such as most elements' outer s, or in no orbital, as between the atoms. Most metals' empty p shells aren't projected on, so their neighbours' counts and shares take in part of that weight.", "The remaining notes are on the crystal's structure and ground state.", "r²SCAN can give a metal moments that are too large, or that the real one lacks, and can choose the wrong order."], "caution": "The crystal's structure or ground state is in some doubt; see the notes after the results.", "values": {"filled_shells": {"V 3d": {"electrons_per_atom": 3.8, "centre_eV": -2.39, "lower_mark_eV": -4.7, "upper_mark_eV": -0.6}, "Mn 3d": {"electrons_per_atom": 5.7, "centre_eV": -2.84, "lower_mark_eV": -4.6, "upper_mark_eV": -0.8}, "Ru 4d": {"electrons_per_atom": 7.4, "centre_eV": -3.14, "lower_mark_eV": -5.1, "upper_mark_eV": -1.5}, "Ga 4s": {"electrons_per_atom": 1.2, "centre_eV": -7.99, "lower_mark_eV": -9.3, "upper_mark_eV": -3.3}, "Ga 4p": {"electrons_per_atom": 2.6, "centre_eV": -3.94, "lower_mark_eV": -6.0, "upper_mark_eV": -1.3}}, "states_at_the_fermi_level_per_eV_per_atom": 0.42, "mean_states_per_eV_per_atom_in_ranges_from_the_fermi_level": {"−1.5 to 0 eV": 0.55, "−0.3 to 0 eV": 0.23, "0 to 0.3 eV": 0.8, "0 to 1.5 eV": 1.07}, "shares_at_the_fermi_level_percent": {"Mn 3d": 34, "V 3d": 33, "Ru 4d": 21, "Ga 4p": 7, "the rest": 5}, "states_at_the_fermi_level_per_eV_per_atom_of_its_element": {"V 3d": 0.55, "Mn 3d": 0.57, "Ru 4d": 0.36, "Ga 4s": 0.008, "Ga 4p": 0.11}}, "structure": {"cell": {"a": 5.97}, "sites": [["V", "4a", 0, 0, 0], ["Mn", "4c", 0.25, 0.25, 0.25], ["Ru", "4d", 0.75, 0.75, 0.75], ["Ga", "4b", 0.5, 0.5, 0.5]], "relaxed_in": "r²SCAN", "starting_structure": "a calculated one from the Open Quantum Materials Database"}, "ground_state": {"method": "r²SCAN", "program": "our DFT code", "energy_above_hull_meV_per_atom": 90, "magnetic_order": "antiferromagnetic"}, "notes_on_the_results": {"notes": ["Within 1.5 eV of the Fermi level the density of states, per eV and atom and averaged over about 0.1 eV, is highest (1.70) at the upper end of that range. Within 1.5 eV of the Fermi level it is lowest (0.079) at −1.00 eV.", "The remaining notes are on the crystal's structure and ground state.", "In its magnetic order, a distortion strains the crystal by up to 1.2% and shifts atoms by up to 0.04 Å, which is averaged out in the structure that is given."]}, "run_times": {"this_property": ["Our DFT code, r²SCAN single point with density of states (8 atoms, 10×10×10 k-mesh, 18×18×18 k-mesh for the density of states, spin-polarised): 68 s on 16 vCPUs (AMD EPYC)."]}}